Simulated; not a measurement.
{"formula": "AcGaSe2", "space_group": "P2_1/m", "property": "refractive index and optical absorption", "method": {"name": "r²SCAN+rVV10 by independent particles, moved to HSE06's gap, without excitons, local fields, phonons or spin–orbit coupling", "program": "dft", "known_error": "In our tests on 54 crystals with direct gaps over 1.2 eV, it missed the refractive index measured below the gap by 3% on average, while Abbe numbers were about a quarter too high, and absorption near the edge was often only half the measured."}, "notes": ["The onsets share the error of HSE06's gap. In our tests on 150 semiconductors to which it gave 1 to 4 eV, HSE06 missed the measured gap by 0.3 eV on average, and was up to about 1 eV too narrow in ionic ones.", "Coordinates of k are in the reciprocal axes of the conventional cell.", "The remaining notes are on the crystal's structure and ground state.", "The gap in r²SCAN+rVV10 is typically 20 to 30% too narrow, by our tests."], "structure": {"cell": {"a": 6.065, "b": 4.473, "c": 8.381, "beta": 110.16}, "sites": [["Ga", "2e", 0.2091, 0.25, 0.1852], ["Ac", "2e", 0.3507, 0.25, 0.7053], ["Se", "2e", 0.7752, 0.25, 0.0696], ["Se", "2e", 0.7923, 0.25, 0.5797]], "relaxed_in": "r²SCAN+rVV10", "starting_structure": "a calculated one from the Alexandria database"}, "values": {"refractive_index_at_long_wavelengths": 3.04, "electronic_permittivity": 9.25, "refractive_index_at_589_nm": 3.49, "refractive_index_at_589_nm_by_polarisation": {"along c": 3.32, "perpendicular to the bc plane": 3.43, "along b": 3.69}, "birefringence_at_long_wavelengths": 0.176, "birefringence_at_589_nm": 0.369, "abbe_number": null, "onset_of_direct_absorption_at_1_per_μm_eV": 2.56, "onset_above_band_gap_eV": 0.28, "onset_of_direct_absorption_at_10_per_μm_eV": 2.72, "direct_absorption_at_589_nm_per_μm": 0, "efficiency_of_an_ideal_solar_cell_0.5_μm_thick_by_direct_absorption_percent": 10.0}, "ground_state": {"method": "r²SCAN+rVV10", "program": "dft", "energy_above_hull_meV_per_atom": 57, "magnetic_order": "none"}, "notes_on_the_results": {"notes": ["Every transition is moved up by 0.26 eV, which makes the least direct gap 2.52 eV, as in HSE06. The band gap in HSE06 is 2.28 eV, and without phonons nothing is absorbed between the two.", "The transition across r²SCAN+rVV10's least direct gap, at a point near k = (0.27, 0, −0.52), is weak: its Kane energy 2|p|²/m is 0.92 eV, as a mean over polarisations. The first transition at that point whose mean Kane energy is 1 eV or more lies 0.20 eV higher.", "Some polarisation reaches 1 per μm at 2.55 eV, and at 2.66 eV all of them do, a spread of 0.12 eV. The first polarisation lies at 11° from c and the last at 37° from a, 84° apart.", "Up to 10 eV, the mean ε₂, smoothed by 0.1 eV, has peaks of 14 at 3.2 eV and 13 at 4.9 eV.", "The mean index rises by 0.6539 from 656 to 486 nm, for an Abbe number of 3.8, which doesn't count, since the crystal absorbs at or near those wavelengths.", "Sunlight (AM1.5G) offers 9.2 mA/cm² above the band gap of 2.28 eV, of which a film 500 nm thick on a mirror, with no reflection at its front, absorbs 5.5 by direct transitions. With only the radiative loss of a perfect absorber with that gap, a film's efficiency would be 10.0%."]}, "run_times": {"this_property": ["HSE06 single point with band energies (8 atoms, 50 k-points, bands at 14 k-points): 39 s on 16 vCPUs (Intel Xeon).", "r²SCAN+rVV10 single point with independent-particle optics, 2 runs (8 atoms, 96 k-points): 30 s (1 k-point for the optics, 39 empty bands) and 10 min (63 empty bands, k·p interpolation between the k-points) on 4 vCPUs (Intel Xeon).", "Together these used 54 vCPU-minutes."]}}